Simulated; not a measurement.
{"material": "amorphous Zr₀.₈Ta₀.₂O₂.₁ on Si₃Ge", "family": "amorphous insulators on silicon, germanium and other cubic channels", "design": {"channel": "Si3Ge", "host": "Zr", "guest": "Ta", "share": 0.2, "nitrogen": 0}, "what": "one periodic stack of amorphous Zr₀.₈Ta₀.₂O₂.₁ and Si₃Ge(001), with two interfaces", "formula": "Ta8Zr32Ge24O100Si64", "method": "A stack is periodic, with two abrupt interfaces on Si₃Ge(001), and has no native oxide, interlayer, hydrogen or fixed charge. The insulator has just enough extra anions to take the electrons of the faces' cut bonds. The channel is an unstrained, ordered cell of eight atoms, and not a random alloy. The insulator was melted and quenched between the faces by the learned potential PET-MAD, with every mass set to 25 u, under restraints that keep the channel whole, its back bonds free of anions, the anions apart and the film unpolarised. Then r²SCAN relaxed it for up to about eight steps at one k-point, with the channel's inner planes held, and lined up the two sides by the potentials at their atoms. The insulator's edges are medians over 6 cells of the glass alone, which PET-MAD quenched and r²SCAN relaxed. They are from PBE0 with 1/ε∞ of exact exchange, in one snapshot of PET-MAD's zero-point and 300 K vibrations. The channel's edges are HSE06's at r²SCAN's lattice, with the valence edge raised as spin–orbit coupling raises r²SCAN's. The code is our DFT code, but for the channel's lattice and spin–orbit shift and the glass's ε∞, which are VASP's.", "check_against_measurements": {"summary": "This method failed its check, against internal photoemission from one group on 12 channels and photoemission from seven groups on silicon. Between channels, a change in the insulator's conduction edge over the channel's valence edge was 0.68 eV off (root mean square), where 0.5 was allowed and predicting no change gives 0.70. A change of insulator was 0.69 eV off for electrons, against 0.64, and 0.87 for holes, against 0.92. Without silica, both were about twice as far off as predicting no change. Against internal photoemission, the conduction edges of insulators other than silica lay 0.5 eV too low on silicon, on average, and 0.5 eV too high on germanium. Barriers for holes were 0.7 eV too high on average, and Al₂O₃'s and HfO₂'s on silicon 0.9 to 2.3 eV too high. Nine of the alloy channels weren't compared, SiGe among them. The channel's gap, which the barrier for electrons subtracts, is unchecked, as are the density, the permittivity and the bonds.", "properties": {}}, "caveats": ["The potential feels no long-range field, and it sets where the ions near the interface end up, and so the interface's dipole. Melting eight pairs again in r²SCAN moved their mean barriers by up to 0.7 eV, and the standard errors leave that out.", "A stack has a gap if r²SCAN gives it over 0.3 eV at its one k-point. The others are averaged in, and the mean is unsound if they are the majority.", "By our own rule, a cell is partly crystallised if its cations' strongest Bragg peak is over half a perfect crystal's. Glassy ones have 0.15 to 0.4 of it, and some lie between.", "The hybrid's gaps of these glasses can miss those of real films by about 2 eV either way. Silica's is 9.9 eV against a measured 8.9 (Afanas'ev and Stesmans, 2000)."], "against_photoemission": "This very pair wasn't compared. In the check's ZrO₂ on Si, the insulator's conduction edge over the channel's valence edge is 0.57 eV below the median of 3 series of measurements (whose values span 1.0 eV), and the barrier for holes is 0.30 eV above the median of 3 series of measurements (whose values span 0.6 eV). This design may miss by another amount.", "this_stack": {"electron_barrier_ev": null, "hole_barrier_ev": null, "r2scan_gap_at_one_k_point_ev": 1.115}, "mean_of_all_stacks": {"electron_barrier_ev": null, "hole_barrier_ev": null, "percent_with_a_gap": 100.0}, "partly_crystallised": false, "strongest_bragg_peak_of_the_cations": 0.281, "mean_atom_of_the_channel_faces": {"bonds_to_insulator_anions": 2.0, "bonds_to_insulator_cations": 0.0, "bonds_along_the_face": 0.0, "share_with_under_four_bonds": 0.0}, "largest_force_left_ev_angstrom": 0.037, "quench_ps": 14.1, "structure_from_learned_potential": {"lattice_angstrom": [[10.99, 0.0, 0.0], [0.0, 10.99, 0.0], [0.0, 0.0, 32.175]], "sites_fractional": [["Si", 0.9749, 0.9818, 0.4314], ["Si", 0.2842, 0.2737, 0.4336], ["Si", 0.9759, 0.4885, 0.4212], ["Si", 0.2758, 0.7848, 0.4317], ["Si", 0.4821, 0.9941, 0.4313], ["Si", 0.777, 0.2815, 0.4269], ["Si", 0.48, 0.4891, 0.4284], ["Si", 0.7822, 0.7622, 0.4292], ["Ge", 0.1308, 0.3698, 0.3891], ["Si", 0.3801, 0.1322, 0.3868], ["Ge", 0.1238, 0.8788, 0.3887], ["Si", 0.377, 0.6364, 0.3876], ["Ge", 0.6232, 0.3783, 0.3862], ["Si", 0.8791, 0.1297, 0.3873], ["Ge", 0.6224, 0.8703, 0.3909], ["Si", 0.8767, 0.6315, 0.3801], ["Si", 0.0038, 0.2492, 0.3431], ["Ge", 0.2512, 0.0052, 0.3436], ["Si", 0.0062, 0.7548, 0.3413], ["Ge", 0.2508, 0.5048, 0.344], ["Si", 0.5021, 0.251, 0.3422], ["Ge", 0.7486, 0.0014, 0.3446], ["Si", 0.5026, 0.7513, 0.343], ["Ge", 0.7475, 0.5024, 0.3407], ["Si", 0.1236, 0.1264, 0.2989], ["Si", 0.3764, 0.3736, 0.2989], ["Si", 0.1236, 0.6264, 0.2989], ["Si", 0.3764, 0.8736, 0.2989], ["Si", 0.6236, 0.1264, 0.2989], ["Si", 0.8764, 0.3736, 0.2989], ["Si", 0.6236, 0.6264, 0.2989], ["Si", 0.8764, 0.8736, 0.2989], ["Si", 0.9986, 0.0014, 0.2571], ["Si", 0.2514, 0.2486, 0.2571], ["Si", 0.9986, 0.5014, 0.2571], ["Si", 0.2514, 0.7486, 0.2571], ["Si", 0.4986, 0.0014, 0.2571], ["Si", 0.7514, 0.2486, 0.2571], ["Si", 0.4986, 0.5014, 0.2571], ["Si", 0.7514, 0.7486, 0.2571], ["Ge", 0.1236, 0.3736, 0.2144], ["Si", 0.3764, 0.1264, 0.2144], ["Ge", 0.1236, 0.8736, 0.2144], ["Si", 0.3764, 0.6264, 0.2144], ["Ge", 0.6236, 0.3736, 0.2144], ["Si", 0.8764, 0.1264, 0.2144], ["Ge", 0.6236, 0.8736, 0.2144], ["Si", 0.8764, 0.6264, 0.2144], ["Si", 0.9986, 0.2486, 0.1708], ["Ge", 0.2514, 0.0014, 0.1708], ["Si", 0.9986, 0.7486, 0.1708], ["Ge", 0.2514, 0.5014, 0.1708], ["Si", 0.4986, 0.2486, 0.1708], ["Ge", 0.7514, 0.0014, 0.1708], ["Si", 0.4986, 0.7486, 0.1708], ["Ge", 0.7514, 0.5014, 0.1708], ["Si", 0.1236, 0.1264, 0.1281], ["Si", 0.3764, 0.3736, 0.1281], ["Si", 0.1236, 0.6264, 0.1281], ["Si", 0.3764, 0.8736, 0.1281], ["Si", 0.6236, 0.1264, 0.1281], ["Si", 0.8764, 0.3736, 0.1281], ["Si", 0.6236, 0.6264, 0.1281], ["Si", 0.8764, 0.8736, 0.1281], ["Si", 0.0126, 0.9882, 0.0885], ["Si", 0.2486, 0.2507, 0.0857], ["Si", 0.001, 0.4993, 0.0844], ["Si", 0.2549, 0.7457, 0.0854], ["Si", 0.4993, 0.9999, 0.0873], ["Si", 0.7548, 0.2478, 0.0865], ["Si", 0.5072, 0.4938, 0.086], ["Si", 0.7589, 0.7416, 0.0875], ["Ge", 0.1222, 0.3733, 0.04], ["Si", 0.3773, 0.1246, 0.0456], ["Ge", 0.1267, 0.8608, 0.0404], ["Si", 0.3834, 0.6206, 0.0452], ["Ge", 0.6344, 0.3689, 0.0404], ["Si", 0.8934, 0.1219, 0.0519], ["Ge", 0.629, 0.8694, 0.0493], ["Si", 0.8821, 0.6245, 0.041], ["Si", 0.0185, 0.2157, 0.003], ["Ge", 0.2381, 0.0147, 0.0003], ["Si", 0.9787, 0.765, 0.9957], ["Ge", 0.2746, 0.486, 0.9984], ["Si", 0.4815, 0.2615, 0.0037], ["Ge", 0.7812, 0.9814, 0.0119], ["Si", 0.534, 0.7229, 0.0085], ["Ge", 0.7496, 0.5132, 0.9931], ["O", 0.1517, 0.8715, 0.5513], ["Zr", 0.7391, 0.235, 0.8354], ["O", 0.0784, 0.5048, 0.8841], ["O", 0.6925, 0.8396, 0.9004], ["Zr", 0.2806, 0.4205, 0.8919], ["Zr", 0.33, 0.856, 0.5199], ["O", 0.3762, 0.8178, 0.5825], ["O", 0.0691, 0.8719, 0.6464], ["O", 0.7027, 0.0247, 0.5475], ["Zr", 0.0103, 0.3571, 0.6832], ["O", 0.5579, 0.1971, 0.8316], ["O", 0.3793, 0.3865, 0.4411], ["O", 0.0915, 0.9448, 0.7249], ["O", 0.7407, 0.067, 0.9682], ["O", 0.6385, 0.9083, 0.8194], ["O", 0.5724, 0.9722, 0.6161], ["Zr", 0.1108, 0.4781, 0.8032], ["Zr", 0.3669, 0.3355, 0.7711], ["O", 0.325, 0.9231, 0.735], ["O", 0.894, 0.6631, 0.6237], ["O", 0.5297, 0.6014, 0.5715], ["O", 0.8474, 0.0899, 0.816], ["O", 0.3632, 0.0277, 0.5446], ["Zr", 0.0451, 0.6962, 0.8899], ["Zr", 0.4838, 0.2115, 0.9012], ["O", 0.3647, 0.9056, 0.4474], ["Zr", 0.2183, 0.0081, 0.7748], ["O", 0.161, 0.6538, 0.8215], ["O", 0.1711, 0.6983, 0.7219], ["O", 0.1348, 0.1395, 0.5572], ["O", 0.3885, 0.371, 0.995], ["O", 0.4015, 0.2998, 0.7093], ["O", 0.24, 0.7449, 0.4787], ["Zr", 0.9319, 0.1709, 0.758], ["Zr", 0.6026, 0.6557, 0.5127], ["O", 0.6491, 0.6502, 0.8186], ["O", 0.8841, 0.2655, 0.8808], ["O", 0.6803, 0.1761, 0.8966], ["O", 0.4334, 0.046, 0.8793], ["O", 0.157, 0.0493, 0.8727], ["O", 0.579, 0.0453, 0.7578], ["Zr", 0.1029, 0.4417, 0.5929], ["Zr", 0.4522, 0.3056, 0.6505], ["O", 0.9887, 0.1729, 0.6954], ["Zr", 0.0292, 0.7634, 0.5968], ["O", 0.1533, 0.4452, 0.6603], ["O", 0.0728, 0.1226, 0.7928], ["O", 0.4719, 0.3885, 0.8865], ["O", 0.4939, 0.7932, 0.5088], ["Ta", 0.8298, 0.1512, 0.9265], ["O", 0.8738, 0.8749, 0.4404], ["O", 0.786, 0.2866, 0.7738], ["Ta", 0.3155, 0.7271, 0.835], ["Zr", 0.8565, 0.4599, 0.7627], ["O", 0.966, 0.326, 0.622], ["O", 0.8684, 0.6303, 0.872], ["Zr", 0.3671, 0.636, 0.604], ["O", 0.9912, 0.4761, 0.5452], ["O", 0.9209, 0.9251, 0.5798], ["O", 0.0253, 0.7126, 0.9515], ["O", 0.4128, 0.7141, 0.7891], ["Zr", 0.2269, 0.8568, 0.689], ["O", 0.8548, 0.8281, 0.7918], ["O", 0.4288, 0.8088, 0.8812], ["O", 0.232, 0.4534, 0.7512], ["O", 0.7194, 0.5594, 0.7399], ["O", 0.0217, 0.0241, 0.4769], ["Zr", 0.0229, 0.7751, 0.7593], ["Zr", 0.7143, 0.5984, 0.6], ["O", 0.1229, 0.123, 0.9871], ["O", 0.728, 0.2346, 0.4708], ["O", 0.3192, 0.7069, 0.6586], ["O", 0.6501, 0.7772, 0.7297], ["Zr", 0.7122, 0.9237, 0.7592], ["O", 0.928, 0.2479, 0.9647], ["O", 0.9087, 0.7968, 0.7113], ["Zr", 0.2781, 0.5552, 0.6971], ["O", 0.3022, 0.2545, 0.9097], ["O", 0.4995, 0.4504, 0.7916], ["O", 0.8116, 0.4755, 0.9441], ["O", 0.3435, 0.152, 0.786], ["O", 0.7628, 0.6894, 0.4737], ["O", 0.2528, 0.2232, 0.4795], ["O", 0.4792, 0.7994, 0.9689], ["Zr", 0.627, 0.163, 0.515], ["O", 0.7528, 0.5496, 0.5362], ["O", 0.5875, 0.6061, 0.9031], ["O", 0.5214, 0.1967, 0.9615], ["Zr", 0.4932, 0.034, 0.8105], ["Zr", 0.7705, 0.7749, 0.8447], ["Ta", 0.9081, 0.5875, 0.5119], ["Zr", 0.0404, 0.0058, 0.5386], ["O", 0.3901, 0.4785, 0.6387], ["O", 0.4435, 0.563, 0.7177], ["O", 0.3266, 0.9217, 0.823], ["O", 0.8942, 0.4914, 0.6972], ["O", 0.943, 0.4262, 0.8214], ["O", 0.7059, 0.7782, 0.5711], ["O", 0.8736, 0.3911, 0.4385], ["O", 0.2443, 0.3719, 0.5684], ["Zr", 0.7935, 0.6683, 0.6889], ["O", 0.2041, 0.7991, 0.8843], ["O", 0.9596, 0.7232, 0.537], ["O", 0.8386, 0.0291, 0.7297], ["O", 0.921, 0.0346, 0.9032], ["O", 0.6504, 0.6518, 0.654], ["O", 0.534, 0.5454, 0.4711], ["Zr", 0.9266, 0.9815, 0.6748], ["O", 0.0053, 0.5682, 0.463], ["O", 0.9487, 0.8365, 0.8662], ["O", 0.624, 0.2628, 0.6436], ["O", 0.3159, 0.9676, 0.6488], ["Ta", 0.7405, 0.9285, 0.5943], ["Ta", 0.5535, 0.7614, 0.9166], ["Zr", 0.5597, 0.5083, 0.8488], ["O", 0.2598, 0.5177, 0.9454], ["O", 0.1727, 0.6223, 0.5931], ["Ta", 0.2855, 0.9585, 0.8907], ["O", 0.0971, 0.889, 0.8039], ["O", 0.0099, 0.3486, 0.7492], ["O", 0.9815, 0.5986, 0.7701], ["O", 0.7613, 0.4397, 0.6202], ["Ta", 0.7796, 0.2674, 0.6144], ["O", 0.3873, 0.1732, 0.6113], ["O", 0.2822, 0.9718, 0.9487], ["Zr", 0.5565, 0.6364, 0.7567], ["Zr", 0.9961, 0.0047, 0.8434], ["O", 0.2486, 0.3787, 0.8273], ["O", 0.7882, 0.8801, 0.6515], ["Zr", 0.8888, 0.451, 0.8858], ["O", 0.7187, 0.4155, 0.8524], ["Ta", 0.4108, 0.9956, 0.6036], ["O", 0.8798, 0.8715, 0.9882], ["O", 0.7434, 0.2539, 0.5604], ["O", 0.3704, 0.5834, 0.8603], ["Zr", 0.3029, 0.2178, 0.5398], ["O", 0.4808, 0.2509, 0.5326], ["O", 0.6364, 0.637, 0.9854], ["O", 0.8316, 0.102, 0.6309], ["O", 0.54, 0.0551, 0.4718]]}, "structure_after_r2scan": {"lattice_angstrom": [[10.99, 0.0, 0.0], [0.0, 10.99, 0.0], [0.0, 0.0, 32.175]], "sites_fractional": [["Si", 0.9698, 0.9794, 0.4287], ["Si", 0.2774, 0.2729, 0.4304], ["Si", 0.9691, 0.4877, 0.4199], ["Si", 0.2682, 0.7822, 0.4285], ["Si", 0.4738, 0.9908, 0.4288], ["Si", 0.7709, 0.2797, 0.4252], ["Si", 0.4736, 0.4877, 0.4261], ["Si", 0.7761, 0.7615, 0.4267], ["Ge", 0.1246, 0.3706, 0.3882], ["Si", 0.3762, 0.1317, 0.3853], ["Ge", 0.1182, 0.8772, 0.3867], ["Si", 0.3733, 0.6356, 0.3863], ["Ge", 0.6188, 0.3778, 0.3852], ["Si", 0.875, 0.1291, 0.3865], ["Ge", 0.6165, 0.8686, 0.39], ["Si", 0.8727, 0.6304, 0.3789], ["Si", 0.0008, 0.2476, 0.3424], ["Ge", 0.2496, 0.0035, 0.3424], ["Si", 0.0029, 0.7521, 0.3401], ["Ge", 0.2487, 0.5029, 0.3431], ["Si", 0.4999, 0.2495, 0.3412], ["Ge", 0.7467, 0.9996, 0.344], ["Si", 0.5001, 0.7492, 0.3419], ["Ge", 0.7456, 0.5002, 0.3397], ["Si", 0.1236, 0.1264, 0.2989], ["Si", 0.3764, 0.3736, 0.2989], ["Si", 0.1236, 0.6264, 0.2989], ["Si", 0.3764, 0.8736, 0.2989], ["Si", 0.6236, 0.1264, 0.2989], ["Si", 0.8764, 0.3736, 0.2989], ["Si", 0.6236, 0.6264, 0.2989], ["Si", 0.8764, 0.8736, 0.2989], ["Si", 0.9986, 0.0014, 0.2571], ["Si", 0.2514, 0.2486, 0.2571], ["Si", 0.9986, 0.5014, 0.2571], ["Si", 0.2514, 0.7486, 0.2571], ["Si", 0.4986, 0.0014, 0.2571], ["Si", 0.7514, 0.2486, 0.2571], ["Si", 0.4986, 0.5014, 0.2571], ["Si", 0.7514, 0.7486, 0.2571], ["Ge", 0.1236, 0.3736, 0.2144], ["Si", 0.3764, 0.1264, 0.2144], ["Ge", 0.1236, 0.8736, 0.2144], ["Si", 0.3764, 0.6264, 0.2144], ["Ge", 0.6236, 0.3736, 0.2144], ["Si", 0.8764, 0.1264, 0.2144], ["Ge", 0.6236, 0.8736, 0.2144], ["Si", 0.8764, 0.6264, 0.2144], ["Si", 0.9986, 0.2486, 0.1708], ["Ge", 0.2514, 0.0014, 0.1708], ["Si", 0.9986, 0.7486, 0.1708], ["Ge", 0.2514, 0.5014, 0.1708], ["Si", 0.4986, 0.2486, 0.1708], ["Ge", 0.7514, 0.0014, 0.1708], ["Si", 0.4986, 0.7486, 0.1708], ["Ge", 0.7514, 0.5014, 0.1708], ["Si", 0.1236, 0.1264, 0.1281], ["Si", 0.3764, 0.3736, 0.1281], ["Si", 0.1236, 0.6264, 0.1281], ["Si", 0.3764, 0.8736, 0.1281], ["Si", 0.6236, 0.1264, 0.1281], ["Si", 0.8764, 0.3736, 0.1281], ["Si", 0.6236, 0.6264, 0.1281], ["Si", 0.8764, 0.8736, 0.1281], ["Si", 0.0105, 0.9899, 0.0878], ["Si", 0.2469, 0.2511, 0.0856], ["Si", 0.9994, 0.5005, 0.0841], ["Si", 0.2532, 0.7467, 0.0847], ["Si", 0.4972, 0.0019, 0.087], ["Si", 0.7526, 0.2498, 0.0861], ["Si", 0.5054, 0.4944, 0.0852], ["Si", 0.7566, 0.7441, 0.0871], ["Ge", 0.1189, 0.3728, 0.0392], ["Si", 0.3743, 0.1266, 0.0444], ["Ge", 0.1248, 0.8627, 0.0386], ["Si", 0.38, 0.6202, 0.0438], ["Ge", 0.6315, 0.3699, 0.0386], ["Si", 0.888, 0.1216, 0.0511], ["Ge", 0.6259, 0.8719, 0.0484], ["Si", 0.8794, 0.6267, 0.0402], ["Si", 0.0116, 0.2168, 0.0025], ["Ge", 0.2317, 0.0208, 0.9996], ["Si", 0.9741, 0.7666, 0.9947], ["Ge", 0.2718, 0.4825, 0.9974], ["Si", 0.4772, 0.2635, 0.0022], ["Ge", 0.7783, 0.9811, 0.0106], ["Si", 0.5283, 0.7274, 0.0077], ["Ge", 0.7424, 0.5208, 0.993], ["O", 0.1341, 0.8716, 0.5487], ["Zr", 0.7289, 0.2385, 0.8345], ["O", 0.0642, 0.5086, 0.8799], ["O", 0.6778, 0.8427, 0.8974], ["Zr", 0.2705, 0.4167, 0.8915], ["Zr", 0.312, 0.8533, 0.5171], ["O", 0.3586, 0.8158, 0.5795], ["O", 0.0523, 0.8714, 0.6442], ["O", 0.7055, 0.026, 0.5426], ["Zr", 0.9917, 0.3556, 0.6804], ["O", 0.549, 0.1974, 0.8296], ["O", 0.3733, 0.3845, 0.4385], ["O", 0.0735, 0.9433, 0.7225], ["O", 0.7359, 0.0659, 0.9663], ["O", 0.6224, 0.9085, 0.816], ["O", 0.5563, 0.9777, 0.6087], ["Zr", 0.0937, 0.4866, 0.8057], ["Zr", 0.3445, 0.3398, 0.7709], ["O", 0.3066, 0.9251, 0.7322], ["O", 0.8766, 0.6632, 0.6208], ["O", 0.5143, 0.6026, 0.5691], ["O", 0.8351, 0.0921, 0.8145], ["O", 0.3437, 0.0254, 0.5415], ["Zr", 0.0318, 0.7021, 0.8878], ["Zr", 0.4773, 0.2101, 0.9006], ["O", 0.3541, 0.9043, 0.4437], ["Zr", 0.2036, 0.0083, 0.7728], ["O", 0.147, 0.6615, 0.8219], ["O", 0.1523, 0.6976, 0.7194], ["O", 0.1195, 0.1385, 0.5543], ["O", 0.3889, 0.3734, 0.9883], ["O", 0.3679, 0.3108, 0.707], ["O", 0.2276, 0.7429, 0.4752], ["Zr", 0.9133, 0.1698, 0.7555], ["Zr", 0.5896, 0.6571, 0.5105], ["O", 0.6351, 0.6497, 0.8166], ["O", 0.8725, 0.2707, 0.8795], ["O", 0.6728, 0.1767, 0.8952], ["O", 0.4255, 0.0465, 0.877], ["O", 0.1492, 0.055, 0.8681], ["O", 0.5611, 0.0426, 0.7542], ["Zr", 0.0856, 0.4404, 0.5902], ["Zr", 0.4271, 0.304, 0.6487], ["O", 0.9685, 0.1701, 0.6919], ["Zr", 0.0141, 0.7622, 0.5945], ["O", 0.1359, 0.4428, 0.6582], ["O", 0.0573, 0.1231, 0.7891], ["O", 0.4601, 0.3868, 0.8849], ["O", 0.4765, 0.7903, 0.5058], ["Ta", 0.8231, 0.1539, 0.9258], ["O", 0.8681, 0.8734, 0.4381], ["O", 0.7694, 0.2872, 0.7721], ["Ta", 0.3043, 0.7302, 0.8349], ["Zr", 0.8428, 0.4596, 0.7606], ["O", 0.9442, 0.3291, 0.6197], ["O", 0.8558, 0.6337, 0.8693], ["Zr", 0.3501, 0.6343, 0.6019], ["O", 0.9747, 0.4729, 0.5428], ["O", 0.9073, 0.9217, 0.5784], ["O", 0.0173, 0.7146, 0.9494], ["O", 0.3981, 0.7155, 0.7881], ["Zr", 0.2092, 0.8551, 0.6863], ["O", 0.837, 0.8271, 0.7886], ["O", 0.4144, 0.8097, 0.8813], ["O", 0.2105, 0.4605, 0.752], ["O", 0.7004, 0.5534, 0.7375], ["O", 0.0178, 0.0211, 0.4742], ["Zr", 0.0049, 0.7772, 0.7564], ["Zr", 0.698, 0.5993, 0.5977], ["O", 0.1154, 0.126, 0.9847], ["O", 0.7196, 0.2322, 0.4689], ["O", 0.2992, 0.7032, 0.6563], ["O", 0.6326, 0.7723, 0.7274], ["Zr", 0.6935, 0.921, 0.7557], ["O", 0.922, 0.2513, 0.9636], ["O", 0.8897, 0.7945, 0.708], ["Zr", 0.2591, 0.5518, 0.696], ["O", 0.2939, 0.2498, 0.9079], ["O", 0.481, 0.453, 0.7903], ["O", 0.801, 0.4812, 0.9431], ["O", 0.3292, 0.1536, 0.7834], ["O", 0.7526, 0.6885, 0.4712], ["O", 0.2413, 0.2229, 0.4762], ["O", 0.4707, 0.8058, 0.9689], ["Zr", 0.6157, 0.1601, 0.5121], ["O", 0.7386, 0.5506, 0.5346], ["O", 0.5703, 0.6089, 0.9015], ["O", 0.5168, 0.1945, 0.9602], ["Zr", 0.4803, 0.0371, 0.8081], ["Zr", 0.7562, 0.7768, 0.8426], ["Ta", 0.8938, 0.5868, 0.5094], ["Zr", 0.0225, 0.0063, 0.5362], ["O", 0.3728, 0.4764, 0.636], ["O", 0.4245, 0.5655, 0.716], ["O", 0.3152, 0.9235, 0.8209], ["O", 0.8773, 0.4925, 0.695], ["O", 0.9265, 0.4257, 0.8194], ["O", 0.6895, 0.7795, 0.5674], ["O", 0.8665, 0.3902, 0.437], ["O", 0.2275, 0.371, 0.5657], ["Zr", 0.7738, 0.6637, 0.6878], ["O", 0.19, 0.8068, 0.8828], ["O", 0.9464, 0.7215, 0.5347], ["O", 0.8209, 0.0272, 0.7273], ["O", 0.9171, 0.0407, 0.9016], ["O", 0.6342, 0.6559, 0.6513], ["O", 0.5262, 0.5432, 0.4692], ["Zr", 0.9098, 0.9833, 0.6721], ["O", 0.9966, 0.5677, 0.4618], ["O", 0.9332, 0.8409, 0.8635], ["O", 0.5997, 0.2608, 0.6421], ["O", 0.3025, 0.9619, 0.6462], ["Ta", 0.7259, 0.9293, 0.5906], ["Ta", 0.5422, 0.7642, 0.9165], ["Zr", 0.5449, 0.51, 0.8478], ["O", 0.242, 0.5115, 0.9443], ["O", 0.1563, 0.6199, 0.5903], ["Ta", 0.2748, 0.9644, 0.8892], ["O", 0.0811, 0.89, 0.8013], ["O", 0.9886, 0.3444, 0.7455], ["O", 0.9679, 0.599, 0.769], ["O", 0.7386, 0.4411, 0.6202], ["Ta", 0.7553, 0.2689, 0.6128], ["O", 0.3647, 0.1718, 0.6084], ["O", 0.2727, 0.9794, 0.9467], ["Zr", 0.539, 0.633, 0.7556], ["Zr", 0.9853, 0.0089, 0.8418], ["O", 0.2329, 0.3789, 0.8264], ["O", 0.7696, 0.8877, 0.6481], ["Zr", 0.8738, 0.4551, 0.8852], ["O", 0.7044, 0.4186, 0.8516], ["Ta", 0.3918, 0.9949, 0.6], ["O", 0.8748, 0.8721, 0.9856], ["O", 0.7185, 0.2593, 0.559], ["O", 0.3562, 0.5837, 0.8589], ["Zr", 0.2876, 0.2176, 0.5367], ["O", 0.4658, 0.2438, 0.5298], ["O", 0.6296, 0.6446, 0.982], ["O", 0.8136, 0.1062, 0.6272], ["O", 0.531, 0.0495, 0.4699]]}, "definitions": "The barrier for holes is the channel's valence edge less the insulator's, and that for electrons is the insulator's conduction edge less the channel's. By our own rule, the glass's valence edge passes over one filled level for every 20 anions, which in oxides usually puts it 0.2 to 0.7 eV under the highest, and with nitrogen can put it further. Its conduction edge passes over up to as many empty levels that are spread over fewer than ten atoms.", "notes_on_the_results": {"why_null": "On silicon, melts by this potential put the conduction edges of Al₂O₃, AlN and ZrO₂ 0.9 to 1.7 eV below those from internal photoemission. Si₃Ge wasn't compared, but its faces are mostly silicon, so its barriers are left null too where the cations are mostly Al or mostly Zr."}, "run_times": ["r²SCAN and HSE06 on the channel's crystal in our DFT code (8 atoms): 120 s on 16 vCPUs (Intel Xeon).", "melt, quench and vibrations of the glass with PET-MAD, 6 runs (93 atoms): 1,764 to 1,951 s each on 4 vCPUs (AMD EPYC).", "r²SCAN relaxation of the glass in our DFT code, 6 runs (93 atoms): 109 to 373 s each on 16 vCPUs (AMD EPYC, Intel Xeon).", "levels of the glass in our DFT code, once with HSE06 and twice with dielectric-dependent PBE0, 6 runs (93 atoms): 173 to 375 s each on 16 vCPUs (AMD EPYC).", "melt and quench of the insulator on the channel with PET-MAD, 10 runs (228 atoms): 988 to 1,588 s each on 16 vCPUs (AMD EPYC, Intel Xeon).", "r²SCAN relaxation of the stack in our DFT code, 10 runs (228 atoms): 151 to 380 s each on 16 vCPUs (AMD EPYC, Intel Xeon)."]}